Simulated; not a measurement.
{"formula": "HfZr7", "space_group": "Immm", "property": "plasma frequency and Fermi velocity", "method": {"name": "r²SCAN", "program": "The DFT code and BoltzTraP2 26.3.1", "known_error": "In our tests on 28 metals, its plasma frequencies missed the measured ones by 13% in the median and were mostly too high, most of all in the magnets Fe and FeSn, at 1.7 and 2.6 times the measured."}, "notes": ["BoltzTraP2 interpolated the bands from 1364 irreducible k-points. The sums over the Fermi surface are at 300 K, without spin–orbit coupling. The plasma frequency is Drude's, unscreened. All electrons are taken to have one mean free path λ, which isn't calculated. Correlations that make electrons heavier are left out."], "values": {"plasma_frequency_eV": 2.79, "rms_fermi_velocity_1e5_m_per_s": 2.56, "resistivity_times_mean_free_path_1e-16_ohm_m2": 17.6, "lowest_plasma_frequency_eV": 2.65, "highest_plasma_frequency_eV": 2.89, "resistivity_times_mean_free_path_along_best_axis_1e-16_ohm_m2": 16.7, "resistivity_times_mean_free_path_along_worst_axis_1e-16_ohm_m2": 19.1}, "structure": {"cell": {"a": 3.138, "b": 9.931, "c": 11.855}, "sites": [["Hf", "2a", 0, 0, 0], ["Zr", "2d", 0.5, 0, 0.5], ["Zr", "4j", 0.5, 0, 0.2435], ["Zr", "8l", 0, 0.2427, 0.3742]], "relaxed_in": "r²SCAN", "starting_structure": "a calculated one from the Alexandria database"}, "ground_state": {"method": "r²SCAN", "program": "dft", "energy_above_hull_meV_per_atom": 37, "magnetic_order": "none"}, "notes_on_the_results": {"notes": ["The plasma frequency is 2.89 eV along a, 2.83 along b and 2.65 along c, with a root mean square of 2.79. On their own k-mesh, these sums have 1.05 states per eV and atom at the Fermi level.", "The resistivity times λ is 16.7 × 10⁻¹⁶ Ω m² along b, 17.2 along a and 19.1 along c, with a harmonic mean of 17.6."]}, "run_times": {"this_property": ["r²SCAN single point with band energies (8 atoms, 240 k-points, bands at 72 k-points): 18 s on 4 vCPUs (AMD EPYC).", "r²SCAN single point with band energies, 6 runs (8 atoms, 240 k-points): from 13 s (bands at 202 k-points) to 33 s (bands at 1,364 k-points) on 16 vCPUs (AMD EPYC), summing to 1.9 min.", "BoltzTraP2, band interpolation and Boltzmann transport, 4 runs (8 atoms, 10 bands): from 4 s (72 irreducible k-points) to 15 s (1,364 irreducible k-points) on 4 vCPUs (AMD EPYC), summing to 27 s.", "Together these used 34 vCPU-minutes."]}}